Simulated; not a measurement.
{"formula": "Pr(HPO3)(H2PO2)·2H2O", "space_group": "P2_12_12_1", "property": "effective masses", "method": {"name": "r²SCAN+rVV10 without spin–orbit coupling or phonons, as the bare bands' conductivity masses, averaged over each edge's carriers at 300 K", "program": "Our DFT code and BoltzTraP2 26.3.1"}, "notes": ["The layers lie in the ab plane.", "A carrier's mass is the harmonic mean over directions.", "The distance to the next band is the least at one k-point, among the states within 0.1 eV of the edge.", "Real 4f levels, which are left out, can lie within the gap, and then take the place of a band edge.", "Values are capped at 50 mₑ. A heavier mass is only rough, and the interpolation's noise can make it far too light.", "Coordinates of k are in the reciprocal axes of the conventional cell.", "The remaining notes are on the crystal's structure and ground state.", "Pr is calculated as trivalent, with its 4f electrons held in the core, so their moment and levels are left out. Its PAW file is pslibrary's, regenerated with an added f projector that was set by agreement with VASP.", "Pr's filled 4f level can really lie above the anions' bands, and narrow the gap greatly.", "The gap in r²SCAN+rVV10 is usually too narrow, unless a real 4f level lies inside it."], "caution": "Some of these results are doubtful; see the notes after them.", "structure": {"cell": {"a": 6.6, "b": 7.153, "c": 16}, "sites": [["Pr", "4a", 0.1518, 0.16, 0.2285], ["H", "4a", -0.0198, 0.3476, 0.481], ["H", "4a", 0.0528, 0.7611, 0.5847], ["H", "4a", 0.142, 0.3018, 0.6163], ["H", "4a", 0.1994, 0.5576, 0.9876], ["H", "4a", 0.2103, 0.0059, 0.9113], ["H", "4a", 0.2365, 0.8485, 0.5351], ["H", "4a", 0.2354, 0.7801, 0.4042], ["P", "4a", 0.1452, 0.3997, 0.43], ["P", "4a", 0.1952, 0.3414, 0.6995], ["O", "4a", -0.0046, 0.8737, 0.7514], ["O", "4a", 0.0914, 0.5775, 0.3837], ["O", "4a", 0.1586, 0.4914, 0.1985], ["O", "4a", 0.1765, 0.8246, 0.2304], ["O", "4a", 0.1746, 0.13, 0.9321], ["O", "4a", 0.1727, 0.8406, 0.5904], ["O", "4a", 0.2069, 0.2316, 0.3785]], "relaxed_in": "r²SCAN+rVV10", "starting_structure": "a measured one from the Crystallography Open Database"}, "values": {"electron_mass_mₑ": 1.9, "electron_masses_by_direction_mₑ": {"along a": 0.85, "along b": 2.6, "along c": "over 50"}, "electron_mass_within_layers_mₑ": 1.3, "electron_density_of_states_mass_mₑ": 3.5, "effective_density_of_conduction_states_at_300_K_per_cm3": 1.6e+20, "conduction_bottom_at": "zone-boundary point k = (0, 0.5, 0)", "distance_to_the_next_conduction_band_eV": 0.0, "hole_mass_mₑ": 3.1, "hole_masses_by_direction_mₑ": {"along b": 1.3, "along a": 5.6, "along c": "over 50"}, "hole_mass_within_layers_mₑ": 2.1, "hole_density_of_states_mass_mₑ": 5.8, "effective_density_of_valence_states_at_300_K_per_cm3": 3.5e+20, "valence_top_at": "zone-boundary point k = (0.5, 0, 0)", "distance_to_the_next_valence_band_eV": 0.0}, "ground_state": {"method": "r²SCAN+rVV10", "program": "our DFT code", "energy_above_hull_meV_per_atom": 43, "magnetic_order_without_4f_moments": "none"}, "notes_on_the_results": {"notes": ["Electrons, whose edge lies at the zone-boundary point k = (0, 0.5, 0): 0.85 mₑ along a, 2.62 along b and 69 along c, with a harmonic mean of 1.90. Within the layers the mass runs from 0.85 mₑ along a to 2.62 along b, with a harmonic mean of 1.28. Their density-of-states mass, with all bands and valleys, is 3.48 mₑ. Two bands meet at the edge, to within 5 meV.", "Holes, whose edge lies at the zone-boundary point k = (0.5, 0, 0): 1.28 mₑ along b, 5.63 along a and 8200 along c, with a harmonic mean of 3.13. Within the layers the mass runs from 1.28 mₑ along b to 5.63 along a, with a harmonic mean of 2.09. Their density-of-states mass, with all bands and valleys, is 5.77 mₑ. Two bands meet at the edge, to within 5 meV."], "on_the_method": {"known_error": "We have no test on bands as narrow as its holes', whose masses depend strongly on the functional, and whose real carriers often hop as small polarons."}}, "run_times": {"this_property": ["Our DFT code, r²SCAN+rVV10 single point with band energies, 6 runs (68 atoms, 18 k-points): from 17 s (bands at 1 k-point) to 4.5 min (bands at 320 k-points) on 16 vCPUs (AMD EPYC), summing to 15 min.", "BoltzTraP2, band interpolation and Boltzmann transport (68 atoms, 14 bands, 372 irreducible k-points): 6 s on 4 vCPUs (AMD EPYC).", "Together these used 4.1 vCPU-hours."]}}